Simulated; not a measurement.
{"formula": "InPS4", "space_group": "I-4", "property": "relaxed structure and ground state", "method": {"name": "RPBE", "program": "dft", "in_general": "The crystal is relaxed with density functional theory in a plane-wave PAW code, using RPBE, a GGA functional, with spin. DFT starts from a learned potential's guess (PET-MAD or PET-OMat) where that lies near the starting structure, and from the starting structure too where the guess goes far. A few collinear magnetic orders are tried wherever a moment survives, and the relaxation keeps the starting symmetry unless such an order lowers it. All this is at 0 K, for perfectly ordered crystals, without zero-point energy, spin–orbit coupling, a Hubbard U or long-range dispersion forces."}, "structure": {"cell": {"a": 6.08, "c": 9.287}, "sites": [["In", "2a", 0, 0, 0], ["P", "2c", 0, 0.5, 0.25], ["S", "8g", 0.2001, 0.2889, 0.3667]], "relaxed_in": "RPBE", "starting_structure": "a measured one from the Crystallography Open Database", "before_relaxation": {"space_group": "I-4", "cell": {"a": 5.623, "c": 9.058}, "sites": [["In", "2a", 0, 0, 0], ["P", "2c", 0, 0.5, 0.25], ["S", "8g", 0.1943, 0.2611, 0.3698]]}}, "values": {"volume_Å3_per_atom": 28.61, "density_g_per_cm3": 2.65, "formation_energy_eV_per_atom": -0.342, "band_gap_eV": 2.42, "least_direct_gap_eV": 2.47, "magnetic_order": "none"}, "measured": ["Measured at an unlisted temperature: a = 5.623 Å and c = 9.058 Å (Diehl and Carpentier, Acta Crystallographica B 34, 1097, 1978; COD 2106498). The relaxed volume is 19.9% larger. In the measured cell, the relaxed fractional coordinates put every atom within 0.17 Å of its measured place."], "notes_on_the_results": {"notes": ["Relaxed InPS₄: space group I-4, 6 atoms in the primitive cell, 28.61 Å³ per atom, 2.65 g/cm³", "Neighbours: In has 4 S at 2.55 Å [InS₄ tetrahedron, angles 104 to 122°]. P has 4 S at 2.07 Å. S has 1 P at 2.07 Å and 1 In at 2.55 Å (P–S–In 111°).", "Formation energy: −0.342 eV per atom, from tetragonal In (space group I4/mmm), black P (space group Cmce; measured enthalpies start from red P or else from white P, which lies higher) and orthorhombic S₈ (space group Fddd).", "Magnetism: no moments survive from a start with parallel spins.", "Band gap (RPBE): 2.42 eV, indirect, from the zone-boundary point k = (0.5, 0.5, 0) to Γ. The least direct gap is 2.47 eV, at the zone-boundary point k = (0.5, 0.5, 0). Here k is in the reciprocal axes of the conventional cell."]}, "run_times": {"this_calculation": ["RPBE single point, 2 runs (6 atoms): 6 s (4×4×4 k-mesh, spin-polarised) and 6 s (6×6×6 k-mesh) on 4 vCPUs (AMD EPYC).", "RPBE relaxation (6 atoms, 4×4×4 k-mesh, 6 steps): 7 s on 4 vCPUs (AMD EPYC).", "RPBE single point with band energies, 2 runs (6 atoms, 4×4×4 k-mesh): 5 s (bands at 19 k-points) and 7 s (bands at 62 k-points) on 4 vCPUs (AMD EPYC).", "Together these used 2.1 vCPU-minutes."]}}